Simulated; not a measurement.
{"step": "BOC(CH3)(CHC(CH3)(O))* → acac* + B*", "abbreviations": {"acac": "acetylacetonate, C5H7O2"}, "face": "Pt(111)", "about": "Part of a network of reactions for the thermal atomic layer deposition of Pt on itself. The slab was cut from the crystal at rev-vdW-DF2's lattice (a = 3.954 Å), and is 6.8 Å thick, with its lowest 50% of atoms held. In rev-vdW-DF2's tests of this slab with Cl, CO and an adatom, a finer k-mesh than the energies' moved an energy of adsorption by up to 0.02 eV (1.5%), a wider cell (where the site was the same) by 0.03 eV (1.7%), and more held layers by 0.04 eV (2.7%), where the percentages are of those energies' mean size.", "method": "Plane-wave PAW DFT in our DFT code. rev-vdW-DF2 made the structures and vibrations, from starts that learned potentials proposed, and r²SCAN+rVV10, optB88-vdW and RPBE are single points on those structures. optB88-vdW is close kin to rev-vdW-DF2, so their agreement shows little, and RPBE has no dispersion, so it binds large fragments too weakly. A star marks what is adsorbed. Each fragment is alone in its cell on a clean face, where a film that grows is crowded and rough. Energies are electronic, with no zero-point energy unless they say so. The slab is Pt76, with its lowest 38 atoms held, in a cell of 1.29 nm² by 25 Å, with a dipole correction. Its k-mesh is 2×2 shifted for structures and 3×3 shifted for energies, which are extrapolated from a Gaussian smearing of 0.2 eV. Each energy had a search for lower electronic states. rev-vdW-DF2's also tested for a magnet, and the other methods have spin only where it found one. Wavenumbers are with the slab held still, so by the reduced mass the stretch of a bond to one of its atoms is too low, by up to about half where that atom is much the lighter. Reactants and products are each at their lowest found, and apart, from runs that aren't among those timed here. Atoms count as bonded within 1.22 times the sum of their covalent radii plus 0.1 Å, and hollows of different stacking aren't told apart.", "search": "The learned potential PET-MAD began 18 scans and 40 guesses with the bonds half made, and refined the lowest, which it also tried at 24 other places. Another learned potential climbed from 32 copies of the lowest tops. DFT tried 3 of the lowest paths, and a lower one may exist. Moves between sites and conformers are taken to be faster than the step. One calculator jumped between all these structures, which is the likely cause of any warning on its trajectory's energy.", "known_errors": ["Against 15 barriers of small molecules on Ru, Rh, Ir and NiAl, derived from measurements (three are those of functionals that match molecular beams, one of them RPBE), the mean absolute error was 0.41 eV (46% of the mean size) in rev-vdW-DF2, 0.50 (55%) in r²SCAN+rVV10, 0.35 (39%) in optB88-vdW and 0.16 (18%) in RPBE. On average rev-vdW-DF2 put the 7 from the gas 0.56 eV (77%) too low, the 5 splittings on the surface 0.29 eV (31%) too low and the 3 recombinations 0.28 eV (22%) too high. In rev-vdW-DF2, 29 differences between them of over 0.2 eV (0.87 on average) were 58% off, and 86% had the right sign. So rev-vdW-DF2 missed our pass mark (0.2 eV and 25%, with differences under 50% off and 85% right in sign). RPBE met it. Trends between faces are barely tested. No measured case had a halogen, a precursor or a large ligand, or was on Mo or a silicide.", "A random 162 steps were searched again on PET-MAD alone, about three times as hard and from another seed. In rev-vdW-DF2 its top was over 0.1 eV lower (about 14% of a typical barrier) in 24, and that much higher in 11. Only 10 of the lower ones were converged saddles that lead to the products, and those were at most 0.5 eV lower.", "As a test of the program alone, VASP made r²SCAN+rVV10 single points on the same structures for 1099 steps of smaller fragments without spin. Its barriers differed from our DFT code's by a mean 0.004 eV (0.6% of their mean size), and by at most 0.03."], "outcome": "The top is a saddle that was converged on DFT's forces, with a negative curvature along its mode. DFT relaxations from its two sides gave the structures before and after it. Those could stop at 0.05 eV/Å, so either may be a shelf and no true minimum.", "top_above_the_reactants_eV": {"rev-vdW-DF2": 1.71, "r²SCAN+rVV10": 1.76, "optB88-vdW": 1.65, "RPBE": 1.51, "range": "0.25 eV, 15% of their mean size (0.11 eV without RPBE)"}, "reaction_energy_eV": {"rev-vdW-DF2": 1.41, "r²SCAN+rVV10": 1.34, "optB88-vdW": 1.44, "RPBE": 1.44, "range": "0.10 eV, 7% of their mean size (0.10 eV without RPBE)", "signs": "agree"}, "rates": {"about": "By transition-state theory, at kT/h over the highest in free energy of the top and the two sides, with no tunnelling, diffusion or count of equivalent paths. Where two fragments meet, a constant is per site, and is to be multiplied by both coverages. The adsorbate's atoms vibrate harmonically on a rigid slab, with imaginary modes and those under 50 cm⁻¹ raised to that, which understates the entropy of what is loosely bound.", "°C": [200, 300, 400], "forward": {"rev-vdW-DF2_zero_point_change_to_the_top_eV": -0.05, "rev-vdW-DF2_prefactor_over_the_top_at_300_°C_per_s": "5.6e+13", "log10_rate_constant_per_s": {"rev-vdW-DF2": [-3.9, -0.8, 1.4], "r²SCAN+rVV10": [-4.5, -1.2, 1.0], "optB88-vdW": [-3.3, -0.3, 1.8], "RPBE": [-2.0, 0.7, 2.6], "range": [2.5, 1.9, 1.6], "range_without_RPBE": [1.2, 0.9, 0.8]}}, "backward": {"rev-vdW-DF2_zero_point_change_to_the_top_eV": -0.03, "rev-vdW-DF2_prefactor_over_the_top_at_300_°C_per_s": "5.5e+13", "log10_rate_constant_per_s": {"rev-vdW-DF2": [10.9, 11.4, 11.8], "r²SCAN+rVV10": [9.5, 10.3, 10.8], "optB88-vdW": [11.8, 12.2, 12.4], "RPBE": [13.0, 13.1, 13.1], "range": [3.5, 2.8, 2.3], "range_without_RPBE": [2.3, 1.9, 1.6]}}}, "in_rev-vdW-DF2": {"apart": {"BOC(CH3)(CHC(CH3)(O))*": "B to 3 Pt; C to 1 Pt (×2); O to 1 Pt", "B*": "B to 3 Pt", "acac*": "O to 1 Pt (×2); C to 1 Pt (×2)"}, "along_the_path": {"before": {"eV_against_the_top_on_the_structures_mesh": -1.06, "parting_B1–O2_Å": 1.4, "bonded": "B to 3 Pt; C to 1 Pt"}, "top": {"eV_against_the_top_on_the_structures_mesh": 0.0, "parting_B1–O2_Å": 2.37, "bonded": "B to 3 Pt; C to 1 Pt; O to 1 Pt"}, "after": {"eV_against_the_top_on_the_structures_mesh": -0.02, "parting_B1–O2_Å": 2.79, "bonded": "B to 3 Pt; C to 1 Pt; O to 1 Pt"}}, "at_the_top": {"bonds_to_the_slab_Å": {"B1–Pt(s)": [1.99, 1.99, 2.0], "C8–Pt(s)": [2.14], "O15–Pt(s)": [2.17]}, "own_bonds_Å": {"O2–C3": 1.24, "C3–C4": 1.5, "C3–C8": 1.5, "C8–C10": 1.48, "C10–C11": 1.5, "C10–O15": 1.26}, "bader_charge_e": 0.59, "bader_charges_e": {"B1": 0.76, "O2": -1.11, "C3": 0.93, "C4": -0.01, "C8": -0.11, "C10": 0.83, "C11": 0.01, "O15": -1.04}, "work_function_eV": {"clean": 5.95, "with_it": 5.1}, "d_band_centre_of_the_bonded_atoms_when_clean_eV": -2.18, "largest_move_of_a_slab_atom_Å": 0.15, "wavenumbers_cm-1": "65i 41 61 88 108 119 131 135 195 223 282 375 416 469 497 514 523 561 598 612 780 874 920 940 974 991 1009 1139 1223 1300 1329 1331 1382 1391 1405 1407 1480 1578 2897 2903 2948 2958 3000 3048 3065", "structure_Å": "B1 0.00 0.00 1.07; O2 -0.60 1.16 3.05; C3 -1.77 1.54 2.90; C4 -2.92 0.70 3.37; H5 -3.77 0.75 2.66; H6 -3.28 1.10 4.33; H7 -2.61 -0.35 3.51; C8 -2.11 2.84 2.26; H9 -3.20 3.06 2.32; C10 -1.39 4.07 2.65; C11 -0.30 4.06 3.66; H12 0.53 3.44 3.28; H13 0.04 5.08 3.86; H14 -0.64 3.57 4.59; O15 -1.74 5.19 2.18; Pt(s) 1.04 -1.41 0.12; Pt(s) 0.74 1.54 0.06; Pt(s) -1.68 -0.27 0.04; Pt(s) -1.93 2.56 0.14; Pt(s) -2.24 5.35 0.07"}}, "run_times": ["a search for a fragment's poses with the learned potential PET-MAD (91 atoms): 871 s on 16 vCPUs (AMD EPYC).", "a search for a step's saddles with the learned potential PET-MAD (91 atoms): 985 s on 16 vCPUs (AMD EPYC).", "rev-vdW-DF2 search for a saddle and its ends in our DFT code, with the learned potential PET-MAD choosing the steps, 2 runs (91 atoms): 152 to 1,625 s each on 16 vCPUs (AMD EPYC, Intel Xeon).", "rev-vdW-DF2 relaxation of a slab in our DFT code (76 atoms): 85 s on 16 vCPUs (Intel Xeon).", "rev-vdW-DF2 single point on a slab in our DFT code, with a search for lower electronic states, 3 runs (76 to 91 atoms): 26 to 736 s each on 16 vCPUs (AMD EPYC).", "r²SCAN+rVV10 single point on a slab in our DFT code, with a search for lower electronic states, 2 runs (76 to 91 atoms): 201 to 536 s each on 16 vCPUs (AMD EPYC, Intel Xeon).", "optB88-vdW single point on a slab in our DFT code, with a search for lower electronic states, 2 runs (76 to 91 atoms): 106 to 172 s each on 16 vCPUs (AMD EPYC, Intel Xeon).", "RPBE single point on a slab in our DFT code, with a search for lower electronic states, 2 runs (76 to 91 atoms): 88 to 100 s each on 16 vCPUs (AMD EPYC, Intel Xeon).", "searches for saddles and their ends with a learned potential, and not DFT (91 atoms): 32 s on one shared H100.", "rev-vdW-DF2 force constants of an adsorbate by finite differences in our DFT code, 3 runs (91 atoms): 843 to 2,280 s each on 16 vCPUs (AMD EPYC, Intel Xeon)."]}